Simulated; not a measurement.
{"fragment": "CH3OH", "formula": "CH4O", "face": "Rh(211)", "about": "Part of a network of reactions for the thermal atomic layer deposition of Rh on itself. The slab was cut from the crystal at rev-vdW-DF2's lattice (a = 3.811 Å), and is 8.4 Å thick, with its lowest 50% of atoms held. It has (111) terraces three atoms wide, between (100) steps. In rev-vdW-DF2's tests of this slab with Cl, CO and an adatom, a finer k-mesh than the energies' moved an energy of adsorption by up to 0.02 eV (1.3%), a wider cell (where the site was the same) by 0.006 eV (0.4%), and more held layers by 0.03 eV (1.7%), where the percentages are of those energies' mean size. The clean slab has no moment in rev-vdW-DF2, but r²SCAN+rVV10 has a magnetic state that is 2 meV an atom lower, which isn't used.", "method": "Plane-wave PAW DFT. rev-vdW-DF2 made the structures and vibrations, from starts that learned potentials proposed, and r²SCAN+rVV10, optB88-vdW and RPBE are single points on those structures. optB88-vdW is close kin to rev-vdW-DF2, so their agreement shows little, and RPBE has no dispersion, so it binds large fragments too weakly. A star marks what is adsorbed. Each fragment is alone in its cell on a clean face, where a film that grows is crowded and rough. Energies are electronic, with no zero-point energy unless they say so. The slab is Rh72, with its lowest 36 atoms held, in a cell of 1.07 nm² by 25 Å, with a dipole correction. Its k-mesh is 2×2 shifted for structures and 3×3 for energies, which are extrapolated from a Gaussian smearing of 0.2 eV. Each energy had a search for lower electronic states. rev-vdW-DF2's also tested for a magnet, and the other methods have spin only where it found one. Free molecules and solids were relaxed in rev-vdW-DF2 too, in cells and meshes of their own, and each method has one cutoff for them and the slab. Atoms count as bonded within 1.22 times the sum of their covalent radii plus 0.1 Å, and hollows of different stacking aren't told apart. Wavenumbers are with the slab held still, so by the reduced mass the stretch of a bond to one of its atoms is too low, by up to about half where that atom is much the lighter.", "search": "The learned potential PET-MAD relaxed 40 starts, which were made by docking it at random sites. It then tried 16 changes to the lowest. Another learned potential relaxed 96 more starts. DFT relaxed 5 of the proposed structures.", "known_errors": ["Against 9 binding energies of H, O and small molecules on Ru, Rh and Ir, derived from measurements, the mean absolute error was 0.33 eV (29% of the mean size) in rev-vdW-DF2, 0.49 (43%) in r²SCAN+rVV10, 0.33 (29%) in optB88-vdW and 0.29 (25%) in RPBE. In rev-vdW-DF2, all of them were too strong. RPBE's error is mostly that of NH₃ and two alkanes, which it binds too weakly or not at all. In rev-vdW-DF2, 7 differences between them of over 0.2 eV (0.61 on average) were 25% off, and 100% had the right sign. So rev-vdW-DF2 missed our pass mark (0.2 eV and 25%, with differences under 50% off and 85% right in sign). Trends between faces are barely tested. No measured case had a halogen, a precursor or a large ligand, or was on Mo or a compound.", "A random 75 early fragments were searched again, about three times as hard and from another seed. In rev-vdW-DF2 that found a state over 0.1 eV lower (3% of a mean formation energy) in 6 of them, by at most 0.8 eV. The larger ones among them had had about 50 to 65 starts on PET-MAD, where later ones have 112."], "adsorption_energy_eV": {"reaction": "CH3OH(g) → CH3OH*", "rev-vdW-DF2": -0.82, "r²SCAN+rVV10": -0.98, "optB88-vdW": -0.85, "RPBE": -0.2, "range": "0.78 eV, 109% of their mean size (0.16 eV without RPBE)", "signs": "agree"}, "formation_energy_eV": {"reaction": "CH4(g) + H2O(g) → CH3OH* + H2(g)", "rev-vdW-DF2": 0.35, "r²SCAN+rVV10": 0.3, "optB88-vdW": 0.3, "RPBE": 1.08, "range": "0.78 eV, 154% of their mean size (0.05 eV without RPBE)", "signs": "agree"}, "desorption": {"about": "Whole, by detailed balance with an ideal gas, assuming that every collision sticks with no barrier, on 15 sites a nm². It may react sooner. The adsorbate's atoms vibrate harmonically on a rigid slab, with imaginary modes and those under 50 cm⁻¹ raised to that, which understates the entropy of what is loosely bound.", "°C": [200, 300, 400], "rev-vdW-DF2_zero_point_change_on_adsorbing_eV": 0.04, "free_energy_of_adsorption_at_10_Pa_eV": {"rev-vdW-DF2": [0.34, 0.57, 0.79], "r²SCAN+rVV10": [0.18, 0.41, 0.63], "optB88-vdW": [0.3, 0.53, 0.76]}, "log10_rate_constant_per_s": {"rev-vdW-DF2": [7.8, 9.1, 10.0], "r²SCAN+rVV10": [6.0, 7.7, 8.8], "optB88-vdW": [7.4, 8.8, 9.8], "range": [1.8, 1.4, 1.2]}, "unbound_at_this_structure_or_too_weakly_bound_for_a_rate_in": ["RPBE"]}, "in_rev-vdW-DF2": {"bonded": "O to 1 Rh", "bonds_to_the_slab_Å": {"O5–Rh(s)": [2.23]}, "own_bonds_Å": {"C1–H2": 1.1, "C1–H3": 1.1, "C1–H4": 1.09, "C1–O5": 1.45, "O5–H6": 0.99}, "bader_charge_e": 0.04, "bader_charges_e": {"C1": 0.43, "H2": 0.04, "H3": 0.03, "H4": 0.04, "O5": -1.04, "H6": 0.55}, "work_function_eV": {"clean": 5.15, "with_it": 4.67}, "d_band_centre_of_the_bonded_atoms_when_clean_eV": -1.6, "largest_move_of_a_slab_atom_Å": 0.07, "wavenumbers_cm-1": "43 56 93 150 158 256 559 951 1054 1124 1311 1408 1430 1437 2919 2998 3052 3364", "poses_and_their_eV_above_it_on_the_structures_mesh": [["O to 1 Rh", 0.0], ["O to 1 Rh", 0.09]], "structure_Å": "C1 0.00 0.00 2.49; H2 0.86 -0.12 1.82; H3 0.21 0.77 3.25; H4 -0.23 -0.95 2.98; O5 -1.19 0.38 1.75; H6 -0.99 1.21 1.25; Rh(s) -1.88 -0.88 0.05"}, "run_times": ["a search for a fragment's poses with the learned potential PET-MAD (78 atoms): 266 s on 16 vCPUs (Intel Xeon).", "relaxations with a learned potential, and not DFT (78 atoms): 12 s on one shared H100.", "rev-vdW-DF2 relaxation of a slab, 6 runs (72 to 78 atoms): 34 to 1,262 s each on 16 vCPUs (AMD EPYC, Intel Xeon).", "rev-vdW-DF2 single point on a slab, with a search for lower electronic states, 3 runs (72 to 78 atoms): 25 to 1,348 s each on 16 vCPUs (AMD EPYC, Intel Xeon).", "r²SCAN+rVV10 single point on a slab, with a search for lower electronic states, 2 runs (72 to 78 atoms): 122 to 186 s each on 16 vCPUs (AMD EPYC).", "optB88-vdW single point on a slab, with a search for lower electronic states, 2 runs (72 to 78 atoms): 38 to 113 s each on 16 vCPUs (AMD EPYC, Intel Xeon).", "RPBE single point on a slab, with a search for lower electronic states, 2 runs (72 to 78 atoms): 29 to 51 s each on 16 vCPUs (AMD EPYC).", "rev-vdW-DF2 force constants of an adsorbate by finite differences in the DFT code (78 atoms): 1,015 s on 16 vCPUs (Intel Xeon)."]}